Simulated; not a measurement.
{"series": "surface segregation, as the face changes (dopant: Al; its sublattice: cation sites; crystal: GaAs; cover: none; strain: strained by −3.0% in its plane)", "what_changes": "the face", "about": "These values are gathered from the members' own records, and the series may have further members that aren't given here. A pair of members is compared in the methods that have both. The methods disagree on it if two put it in opposite orders, each by more than any stated margin, and it's otherwise too close to tell if one is within that margin. Signs are counted likewise. A percentage is null where the mean size is within the margin. Agreement between methods doesn't show that they're right.", "quantities": [{"quantity": "the segregation energy from a deep layer to the lowest site in the outermost layer of the atoms that it replaces, with any cover left in place, in eV", "methods_and_checks": ["Plane-wave PAW DFT on slabs in the DFT code, with no zero-point terms. The structures were relaxed with r²SCAN+rVV10, and any other method is a single point on those. This sort of step missed our check against measurements. Against 6 measured segregation enthalpies on Si(001) and Ge(001), r²SCAN+rVV10 was off by 0.29 eV on average (53% of their mean size), and too low in 4. On the same structures the error was 0.30 eV (53%) in HSE06-D3(BJ), 0.26 eV (47%) in rev-vdW-DF2, 0.28 eV (51%) in RPBE. Of 9 differences over 0.3 eV between those cases, r²SCAN+rVV10 had the right sign in 8, and was off by 0.39 eV (72%) on average. The references are all one laboratory's, from growth that may not have reached equilibrium, and no compound was checked. RPBE has no dispersion term, so can put a state that dispersion binds, as it does a large adsorbed molecule, far too high. The methods' agreement is therefore also counted without it. "], "members": [{"member": "(001)-c(4×4)β", "r²SCAN+rVV10": 0.02, "HSE06-D3(BJ)": 0.01, "rev-vdW-DF2": 0.05, "RPBE": 0.06}, {"member": "(110)", "r²SCAN+rVV10": 0.19, "HSE06-D3(BJ)": 0.21, "rev-vdW-DF2": 0.22, "RPBE": 0.25, "ωB97M-V": 0.21}], "agreement": {"margin": 0.03, "all methods but RPBE": {"on_each_member's_sign": {"agree": 1, "disagree": 0, "too_close_to_tell": 1}, "on_each_pair's_order": {"agree": 1, "disagree": 0}}, "all methods": {"on_each_member's_sign": {"agree": 1, "disagree": 0, "too_close_to_tell": 1}, "on_each_pair's_order": {"agree": 1, "disagree": 0}}, "HSE06-D3(BJ) against r²SCAN+rVV10": {"on_each_member's_sign": {"agree": 1, "disagree": 0, "too_close_to_tell": 1}, "on_each_pair's_order": {"agree": 1, "disagree": 0}, "mean_difference": 0.005, "mean_absolute_difference_as_percent_of_the_mean_size": 14.3, "mean_absolute_difference_in_changes_between_members_as_percent_of_their_mean_size": 17.6}, "rev-vdW-DF2 against r²SCAN+rVV10": {"on_each_member's_sign": {"agree": 1, "disagree": 0, "too_close_to_tell": 1}, "on_each_pair's_order": {"agree": 1, "disagree": 0}, "mean_difference": 0.03, "mean_absolute_difference_as_percent_of_the_mean_size": 28.6, "mean_absolute_difference_in_changes_between_members_as_percent_of_their_mean_size": 0.0}, "RPBE against r²SCAN+rVV10": {"on_each_member's_sign": {"agree": 1, "disagree": 0, "too_close_to_tell": 1}, "on_each_pair's_order": {"agree": 1, "disagree": 0}, "mean_difference": 0.05, "mean_absolute_difference_as_percent_of_the_mean_size": 47.6, "mean_absolute_difference_in_changes_between_members_as_percent_of_their_mean_size": 11.8}}}, {"quantity": "the segregation energy from a deep layer to the lowest site in the second outermost layer of the atoms that it replaces, with any cover left in place, in eV", "methods_and_checks": ["Plane-wave PAW DFT on slabs in the DFT code, with no zero-point terms. The structures were relaxed with r²SCAN+rVV10, and any other method is a single point on those. This sort of step missed our check against measurements. Against 6 measured segregation enthalpies on Si(001) and Ge(001), r²SCAN+rVV10 was off by 0.29 eV on average (53% of their mean size), and too low in 4. On the same structures the error was 0.30 eV (53%) in HSE06-D3(BJ), 0.26 eV (47%) in rev-vdW-DF2, 0.28 eV (51%) in RPBE. Of 9 differences over 0.3 eV between those cases, r²SCAN+rVV10 had the right sign in 8, and was off by 0.39 eV (72%) on average. The references are all one laboratory's, from growth that may not have reached equilibrium, and no compound was checked. RPBE has no dispersion term, so can put a state that dispersion binds, as it does a large adsorbed molecule, far too high. The methods' agreement is therefore also counted without it. "], "members": [{"member": "(001)-c(4×4)β", "r²SCAN+rVV10": -0.01, "HSE06-D3(BJ)": -0.01, "rev-vdW-DF2": 0.0, "RPBE": 0.0}, {"member": "(110)", "r²SCAN+rVV10": -0.02, "HSE06-D3(BJ)": -0.03, "rev-vdW-DF2": 0.0, "RPBE": -0.01, "ωB97M-V": -0.03}], "agreement": {"margin": 0.03, "all methods but RPBE": {"on_each_member's_sign": {"agree": 0, "disagree": 0, "too_close_to_tell": 2}, "on_each_pair's_order": {"agree": 0, "disagree": 0, "too_close_to_tell": 1}}, "all methods": {"on_each_member's_sign": {"agree": 0, "disagree": 0, "too_close_to_tell": 2}, "on_each_pair's_order": {"agree": 0, "disagree": 0, "too_close_to_tell": 1}}, "HSE06-D3(BJ) against r²SCAN+rVV10": {"on_each_member's_sign": {"agree": 0, "disagree": 0, "too_close_to_tell": 2}, "on_each_pair's_order": {"agree": 0, "disagree": 0, "too_close_to_tell": 1}, "mean_difference": -0.005, "mean_absolute_difference_as_percent_of_the_mean_size": null, "mean_absolute_difference_in_changes_between_members_as_percent_of_their_mean_size": null}, "rev-vdW-DF2 against r²SCAN+rVV10": {"on_each_member's_sign": {"agree": 0, "disagree": 0, "too_close_to_tell": 2}, "on_each_pair's_order": {"agree": 0, "disagree": 0, "too_close_to_tell": 1}, "mean_difference": 0.015, "mean_absolute_difference_as_percent_of_the_mean_size": null, "mean_absolute_difference_in_changes_between_members_as_percent_of_their_mean_size": null}, "RPBE against r²SCAN+rVV10": {"on_each_member's_sign": {"agree": 0, "disagree": 0, "too_close_to_tell": 2}, "on_each_pair's_order": {"agree": 0, "disagree": 0, "too_close_to_tell": 1}, "mean_difference": 0.01, "mean_absolute_difference_as_percent_of_the_mean_size": null, "mean_absolute_difference_in_changes_between_members_as_percent_of_their_mean_size": null}}}]}